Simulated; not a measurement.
{"formula": "Ba4AlSn3", "space_group": "Pmm2", "property": "magnetic ground state among collinear orders", "method": {"name": "r²SCAN", "program": "dft", "known_error": "On metals with no moment on V to Ni or in an f shell in our tests, it told rightly whether a magnet has a net moment or is an antiferromagnet in 4 of 7, gave moments to 7 of 18 that have no magnetic order, and made weak magnets' moments several times too large. Its competing phases and elements may have used any of our builds. Put on one zero, their energies agreed within 0.13 meV per atom in nine of ten, but about one magnetic run in fifty ended in another state."}, "notes": ["The moments are spins alone, and a site's is that within a sphere whose radius is about 0.4 of its atom's shortest bond.", "A label such as Ba2 counts that element's sites, in the structure's order.", "The values with spin–orbit coupling rest on a further run, with no atom moved and the spins started along c. All the others leave it out."], "caution": "Some of these results are doubtful; see the notes after them.", "structure": {"cell": {"a": 4.671, "b": 5.317, "c": 12.749}, "sites": [["Ba", "1a", 0, 0, 0], ["Ba", "1b", 0, 0.5, 0.4981], ["Ba", "1c", 0.5, 0, 0.2725], ["Ba", "1d", 0.5, 0.5, 0.7721], ["Al", "1a", 0, 0, 0.6997], ["Sn", "1b", 0, 0.5, 0.2077], ["Sn", "1c", 0.5, 0, 0.569], ["Sn", "1d", 0.5, 0.5, 0.065]], "relaxed_in": "r²SCAN", "starting_structure": "a calculated one from the Alexandria database"}, "values": {"magnetic_order": "ferromagnetic", "kind_of_order_is_decided_in_this_method": false, "net_moment_μB_per_formula_unit": 0.58, "magnetisation_T": 0.021, "site_moments_μB": {"Ba2": 0.04, "Ba4": 0.07, "Al": 0.1}, "spin_polarisation_at_fermi_level_percent": -39, "with_spin_orbit": {"net_spin_moment_μB_per_formula_unit": 0.51}, "without_it_on_the_same_k_points": {"net_spin_moment_μB_per_formula_unit": 0.51}, "list_of_orders": [{"order": "parallel spins", "energy_meV_per_magnetic_atom": 0}, {"order": "no moments", "energy_meV_per_magnetic_atom": 2.1}]}, "ground_state": {"method": "r²SCAN", "program": "dft", "energy_above_hull_meV_per_atom": 42}, "notes_on_the_results": {"notes": ["By their coarse meshes of k-points, the list's energies can be several meV off.", "The polarisation is averaged over about 0.1 eV, and is negative since it favours the minority spin.", "The magnetic order is undecided, since no order with opposed spins was tried. The values are for parallel spins. DFT often gives a metal weak moments that the real one lacks, so this one's may not be real.", "This is the lowest state found from two collinear starts. The list's distances and energies, per magnetic atom, are from rougher runs with fewer k-points, on the structure relaxed from parallel spins. With the two compared states relaxed and with the full k-points, the best other state lies 4.5 meV per magnetic atom higher. Most of the moment lies outside the spheres of the atoms that count as magnetic, so these energies aren't couplings between those atoms' spins. The atoms that count as magnetic here are 1/4 of the Ba and all of the Al."]}}